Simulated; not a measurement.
{"material": "amorphous Si₃N₄ on SiGe", "family": "amorphous insulators on silicon, germanium and other cubic channels", "design": {"channel": "SiGe", "host": "Si", "guest": null, "share": 0.3, "nitrogen": 1}, "what": "one periodic stack of amorphous Si₃N₄ and SiGe(001), with two interfaces", "formula": "Ge44N104Si114", "method": "A stack is periodic, with two abrupt interfaces on SiGe(001), and has no native oxide, interlayer, hydrogen or fixed charge. The insulator has just enough extra anions to take the electrons of the faces' cut bonds. The channel is an unstrained, ordered cell of eight atoms, and not a random alloy. The insulator was melted and quenched between the faces by the learned potential PET-MAD, with every mass set to 25 u, under restraints that keep the channel whole, its back bonds free of anions, the anions apart and the film unpolarised. Then r²SCAN relaxed it for up to about eight steps at one k-point, with the channel's inner planes held, and lined up the two sides by the potentials at their atoms. The insulator's edges are medians over 4 cells of the glass alone, which PET-MAD quenched and r²SCAN relaxed. They are from PBE0 with 1/ε∞ of exact exchange, in one snapshot of PET-MAD's zero-point and 300 K vibrations. The channel's edges are HSE06's at r²SCAN's lattice, with the valence edge raised as spin–orbit coupling raises r²SCAN's. The code is our DFT code, but for the channel's lattice and spin–orbit shift and the glass's ε∞, which are VASP's.", "check_against_measurements": {"summary": "This method failed its check, against internal photoemission from one group on 12 channels and photoemission from seven groups on silicon. Between channels, a change in the insulator's conduction edge over the channel's valence edge was 0.68 eV off (root mean square), where 0.5 was allowed and predicting no change gives 0.70. A change of insulator was 0.69 eV off for electrons, against 0.64, and 0.87 for holes, against 0.92. Without silica, both were about twice as far off as predicting no change. Against internal photoemission, the conduction edges of insulators other than silica lay 0.5 eV too low on silicon, on average, and 0.5 eV too high on germanium. Barriers for holes were 0.7 eV too high on average, and Al₂O₃'s and HfO₂'s on silicon 0.9 to 2.3 eV too high. Nine of the alloy channels weren't compared, SiGe among them. The channel's gap, which the barrier for electrons subtracts, is unchecked, as are the density, the permittivity and the bonds.", "properties": {}}, "caveats": ["The potential feels no long-range field, and it sets where the ions near the interface end up, and so the interface's dipole. Melting eight pairs again in r²SCAN moved their mean barriers by up to 0.7 eV, and the standard errors leave that out.", "A stack has a gap if r²SCAN gives it over 0.3 eV at its one k-point. The others are averaged in, and the mean is unsound if they are the majority.", "By our own rule, a cell is partly crystallised if its cations' strongest Bragg peak is over half a perfect crystal's. Glassy ones have 0.15 to 0.4 of it, and some lie between.", "The hybrid's gaps of these glasses can miss those of real films by about 2 eV either way. Silica's is 9.9 eV against a measured 8.9 (Afanas'ev and Stesmans, 2000)."], "this_stack": {"electron_barrier_ev": null, "hole_barrier_ev": null, "r2scan_gap_at_one_k_point_ev": 0.055}, "mean_of_all_stacks": {"electron_barrier_ev": null, "hole_barrier_ev": null, "percent_with_a_gap": 20.0}, "partly_crystallised": false, "strongest_bragg_peak_of_the_cations": 0.234, "mean_atom_of_the_channel_faces": {"bonds_to_insulator_anions": 1.812, "bonds_to_insulator_cations": 0.25, "bonds_along_the_face": 0.0, "share_with_under_four_bonds": 0.125}, "largest_force_left_ev_angstrom": 0.114, "quench_ps": 13.8, "structure_from_learned_potential": {"lattice_angstrom": [[11.106, 0.0, 0.0], [0.0, 11.106, 0.0], [0.0, 0.0, 31.736]], "sites_fractional": [["Si", 0.0185, 0.9946, 0.4345], ["Ge", 0.1984, 0.2266, 0.4464], ["Si", 0.0159, 0.5043, 0.4459], ["Ge", 0.2267, 0.7107, 0.4316], ["Si", 0.4995, 0.0223, 0.439], ["Ge", 0.7891, 0.2914, 0.4213], ["Si", 0.5328, 0.5024, 0.4339], ["Ge", 0.7068, 0.7296, 0.4502], ["Si", 0.1032, 0.3667, 0.3966], ["Ge", 0.3657, 0.138, 0.3972], ["Si", 0.1314, 0.8724, 0.3907], ["Ge", 0.3848, 0.6108, 0.392], ["Si", 0.6356, 0.3886, 0.3834], ["Ge", 0.8832, 0.1126, 0.3923], ["Si", 0.6122, 0.874, 0.3984], ["Ge", 0.8781, 0.6335, 0.4038], ["Si", 0.9985, 0.2447, 0.3487], ["Ge", 0.2538, 0.0038, 0.3499], ["Si", 0.9995, 0.7493, 0.3519], ["Ge", 0.2418, 0.4906, 0.3517], ["Si", 0.5009, 0.2524, 0.3502], ["Ge", 0.7408, 0.9933, 0.3516], ["Si", 0.5002, 0.7496, 0.3509], ["Ge", 0.7643, 0.5186, 0.348], ["Si", 0.1223, 0.125, 0.3062], ["Ge", 0.3778, 0.375, 0.3062], ["Si", 0.1223, 0.625, 0.3062], ["Ge", 0.3778, 0.875, 0.3062], ["Si", 0.6223, 0.125, 0.3062], ["Ge", 0.8778, 0.375, 0.3062], ["Si", 0.6223, 0.625, 0.3062], ["Ge", 0.8778, 0.875, 0.3062], ["Si", 0.0027, 0.0, 0.2625], ["Ge", 0.2472, 0.25, 0.2625], ["Si", 0.0027, 0.5, 0.2625], ["Ge", 0.2472, 0.75, 0.2625], ["Si", 0.5027, 0.0, 0.2625], ["Ge", 0.7472, 0.25, 0.2625], ["Si", 0.5027, 0.5, 0.2625], ["Ge", 0.7472, 0.75, 0.2625], ["Si", 0.1223, 0.375, 0.2187], ["Ge", 0.3778, 0.125, 0.2187], ["Si", 0.1223, 0.875, 0.2187], ["Ge", 0.3778, 0.625, 0.2187], ["Si", 0.6223, 0.375, 0.2187], ["Ge", 0.8778, 0.125, 0.2187], ["Si", 0.6223, 0.875, 0.2187], ["Ge", 0.8778, 0.625, 0.2187], ["Si", 0.0027, 0.25, 0.175], ["Ge", 0.2472, 0.0, 0.175], ["Si", 0.0027, 0.75, 0.175], ["Ge", 0.2472, 0.5, 0.175], ["Si", 0.5027, 0.25, 0.175], ["Ge", 0.7472, 0.0, 0.175], ["Si", 0.5027, 0.75, 0.175], ["Ge", 0.7472, 0.5, 0.175], ["Si", 0.1223, 0.125, 0.1312], ["Ge", 0.3778, 0.375, 0.1312], ["Si", 0.1223, 0.625, 0.1312], ["Ge", 0.3778, 0.875, 0.1312], ["Si", 0.6223, 0.125, 0.1312], ["Ge", 0.8778, 0.375, 0.1312], ["Si", 0.6223, 0.625, 0.1312], ["Ge", 0.8778, 0.875, 0.1312], ["Si", 0.9964, 0.0053, 0.0881], ["Ge", 0.2536, 0.2493, 0.0853], ["Si", 0.994, 0.5098, 0.0868], ["Ge", 0.2466, 0.7557, 0.089], ["Si", 0.5015, 0.0023, 0.086], ["Ge", 0.7524, 0.2475, 0.0867], ["Si", 0.5031, 0.5024, 0.0868], ["Ge", 0.7543, 0.7473, 0.0852], ["Si", 0.1292, 0.3943, 0.0482], ["Ge", 0.392, 0.1314, 0.0366], ["Si", 0.1289, 0.8921, 0.0481], ["Ge", 0.3897, 0.6476, 0.0455], ["Si", 0.6289, 0.3755, 0.045], ["Ge", 0.8851, 0.1302, 0.0397], ["Si", 0.6322, 0.8831, 0.0449], ["Ge", 0.8816, 0.6294, 0.0341], ["Si", 0.033, 0.2576, 0.004], ["Ge", 0.2311, 0.0333, 0.9965], ["Si", 0.0433, 0.752, 0.0007], ["Ge", 0.2524, 0.5246, 0.0043], ["Si", 0.5358, 0.2521, 0.9925], ["Ge", 0.7303, 0.0227, 0.9953], ["Si", 0.5324, 0.7534, 0.998], ["Ge", 0.7213, 0.5079, 0.9917], ["N", 0.7467, 0.2978, 0.8234], ["N", 0.0557, 0.472, 0.732], ["Si", 0.5251, 0.219, 0.6309], ["Si", 0.9937, 0.8419, 0.8381], ["N", 0.5241, 0.9905, 0.7262], ["Si", 0.7561, 0.5004, 0.5817], ["N", 0.3562, 0.1716, 0.7392], ["Si", 0.2186, 0.6735, 0.934], ["N", 0.259, 0.6969, 0.8415], ["N", 0.7533, 0.8189, 0.5789], ["N", 0.9929, 0.7524, 0.5387], ["N", 0.3441, 0.9761, 0.602], ["Si", 0.6431, 0.8403, 0.5404], ["Si", 0.4732, 0.5361, 0.9492], ["N", 0.8391, 0.5958, 0.7113], ["N", 0.5279, 0.1069, 0.814], ["N", 0.934, 0.2196, 0.5284], ["Si", 0.8772, 0.5924, 0.884], ["Si", 0.492, 0.4151, 0.6682], ["Si", 0.121, 0.9332, 0.9395], ["N", 0.3758, 0.6588, 0.9319], ["Si", 0.5158, 0.9714, 0.844], ["Si", 0.1362, 0.9088, 0.7801], ["Si", 0.8809, 0.7345, 0.5815], ["N", 0.5988, 0.7571, 0.8948], ["N", 0.2384, 0.9042, 0.534], ["N", 0.8681, 0.5922, 0.5637], ["Si", 0.612, 0.6187, 0.8712], ["N", 0.2713, 0.5982, 0.7085], ["N", 0.6026, 0.5974, 0.4717], ["N", 0.4779, 0.368, 0.4542], ["Si", 0.5581, 0.6514, 0.6182], ["N", 0.9843, 0.6909, 0.8539], ["Si", 0.0324, 0.4539, 0.7888], ["N", 0.0021, 0.3107, 0.8013], ["Si", 0.1213, 0.6288, 0.8536], ["N", 0.1525, 0.1303, 0.5531], ["Si", 0.8806, 0.2133, 0.8076], ["Si", 0.1797, 0.4538, 0.5925], ["Si", 0.7746, 0.3387, 0.6549], ["Si", 0.0117, 0.8545, 0.6553], ["N", 0.3324, 0.4463, 0.8608], ["N", 0.2429, 0.3143, 0.4959], ["Si", 0.3642, 0.5838, 0.8326], ["N", 0.712, 0.7358, 0.7796], ["N", 0.1265, 0.0459, 0.7559], ["N", 0.9449, 0.876, 0.4536], ["N", 0.4832, 0.4589, 0.7194], ["N", 0.1254, 0.2265, 0.718], ["N", 0.81, 0.4816, 0.6337], ["Si", 0.1007, 0.21, 0.9326], ["N", 0.1926, 0.3081, 0.6896], ["Si", 0.4351, 0.8652, 0.7534], ["N", 0.066, 0.0647, 0.9171], ["Si", 0.8525, 0.3459, 0.5102], ["N", 0.7635, 0.9142, 0.9506], ["N", 0.3983, 0.8961, 0.8757], ["N", 0.2873, 0.7306, 0.4847], ["N", 0.9151, 0.7386, 0.6352], ["N", 0.7989, 0.368, 0.5599], ["N", 0.913, 0.4419, 0.8876], ["N", 0.5921, 0.2511, 0.8875], ["Si", 0.3106, 0.6253, 0.6549], ["N", 0.5101, 0.3258, 0.5284], ["N", 0.0029, 0.8539, 0.9621], ["N", 0.2342, 0.2519, 0.8081], ["N", 0.066, 0.3524, 0.5788], ["Si", 0.881, 0.829, 0.928], ["Si", 0.2583, 0.8428, 0.8626], ["Si", 0.3465, 0.37, 0.8134], ["Si", 0.6697, 0.1343, 0.9116], ["N", 0.4964, 0.342, 0.8068], ["N", 0.448, 0.5598, 0.6409], ["N", 0.6693, 0.4881, 0.7728], ["N", 0.3838, 0.5327, 0.514], ["Si", 0.9202, 0.2814, 0.5809], ["Si", 0.5267, 0.6082, 0.5223], ["N", 0.0869, 0.1058, 0.4663], ["N", 0.5804, 0.608, 0.9822], ["N", 0.6189, 0.34, 0.6463], ["Si", 0.6369, 0.8834, 0.9228], ["N", 0.8569, 0.2178, 0.6267], ["N", 0.5025, 0.761, 0.5292], ["N", 0.9108, 0.9118, 0.8797], ["N", 0.7478, 0.8206, 0.4992], ["Si", 0.6231, 0.0219, 0.684], ["Si", 0.3986, 0.5761, 0.7414], ["N", 0.5094, 0.859, 0.9575], ["N", 0.9814, 0.9675, 0.5346], ["N", 0.6025, 0.2423, 0.7435], ["N", 0.3013, 0.7813, 0.6605], ["Si", 0.3675, 0.8354, 0.5089], ["N", 0.7367, 0.3888, 0.9471], ["Si", 0.5935, 0.2445, 0.8328], ["Si", 0.1822, 0.28, 0.5477], ["Si", 0.306, 0.1981, 0.6867], ["Si", 0.8196, 0.6207, 0.6598], ["Si", 0.5999, 0.3748, 0.9197], ["N", 0.8212, 0.3429, 0.7072], ["N", 0.0007, 0.8364, 0.7844], ["Si", 0.5671, 0.7308, 0.7923], ["N", 0.1606, 0.1856, 0.9829], ["N", 0.7471, 0.5675, 0.8525], ["N", 0.6182, 0.001, 0.887], ["Si", 0.9007, 0.4617, 0.7272], ["N", 0.6116, 0.574, 0.5708], ["N", 0.7292, 0.1338, 0.689], ["N", 0.9504, 0.4704, 0.4948], ["Si", 0.1697, 0.4642, 0.6949], ["N", 0.5431, 0.0673, 0.639], ["Si", 0.4309, 0.2623, 0.569], ["Si", 0.388, 0.3844, 0.4995], ["N", 0.2758, 0.8506, 0.7518], ["N", 0.5689, 0.1272, 0.4745], ["N", 0.1443, 0.5817, 0.4606], ["Si", 0.0966, 0.0707, 0.7019], ["Si", 0.9336, 0.0664, 0.8869], ["N", 0.1954, 0.8184, 0.9129], ["Si", 0.0325, 0.105, 0.5188], ["N", 0.12, 0.4941, 0.8288], ["N", 0.7359, 0.3173, 0.4767], ["Si", 0.2138, 0.1744, 0.7617], ["N", 0.7395, 0.9413, 0.6576], ["N", 0.5538, 0.511, 0.9033], ["Si", 0.247, 0.9221, 0.639], ["Si", 0.0956, 0.8731, 0.5565], ["N", 0.4308, 0.9512, 0.4812], ["Si", 0.4503, 0.7883, 0.9129], ["Si", 0.4989, 0.0535, 0.5157], ["Si", 0.4964, 0.9582, 0.6033], ["Si", 0.5857, 0.2807, 0.4834], ["Si", 0.5016, 0.1264, 0.7574], ["N", 0.1933, 0.5217, 0.6412], ["N", 0.8827, 0.5032, 0.7825], ["N", 0.5068, 0.8729, 0.8016], ["N", 0.975, 0.0112, 0.6711], ["N", 0.3887, 0.1309, 0.5411], ["Si", 0.6942, 0.8236, 0.6295], ["N", 0.9794, 0.1346, 0.842], ["N", 0.1117, 0.8814, 0.6111], ["N", 0.4107, 0.2812, 0.6602], ["Si", 0.8393, 0.0743, 0.658], ["N", 0.1518, 0.9168, 0.8351], ["N", 0.6838, 0.6798, 0.6486], ["N", 0.6276, 0.14, 0.9666], ["Si", 0.5635, 0.3862, 0.7595], ["N", 0.341, 0.5091, 0.785], ["N", 0.1595, 0.6602, 0.9838], ["N", 0.9846, 0.2966, 0.9546], ["N", 0.575, 0.9782, 0.5541], ["N", 0.4733, 0.7114, 0.7466], ["Si", 0.1863, 0.4363, 0.8775], ["N", 0.1438, 0.2894, 0.8873], ["N", 0.2954, 0.3484, 0.5761], ["N", 0.8466, 0.6835, 0.9248], ["Si", 0.9041, 0.8615, 0.5033], ["Si", 0.0943, 0.24, 0.8371], ["N", 0.229, 0.0557, 0.6706], ["N", 0.5096, 0.6346, 0.831], ["Si", 0.866, 0.3352, 0.9217], ["Si", 0.2414, 0.5957, 0.5056], ["N", 0.0872, 0.817, 0.6978], ["N", 0.4901, 0.3696, 0.9593], ["N", 0.5398, 0.8148, 0.6173], ["Si", 0.2766, 0.0384, 0.5585], ["N", 0.8364, 0.1375, 0.7664], ["Si", 0.7552, 0.2139, 0.7331], ["Si", 0.7621, 0.4516, 0.816], ["N", 0.1512, 0.5606, 0.5494], ["Si", 0.763, 0.6123, 0.7593], ["Si", 0.2225, 0.7706, 0.7092], ["N", 0.823, 0.1682, 0.9068], ["Si", 0.9968, 0.5779, 0.5345], ["N", 0.1517, 0.5657, 0.9036]]}, "structure_after_r2scan": {"lattice_angstrom": [[11.106, 0.0, 0.0], [0.0, 11.106, 0.0], [0.0, 0.0, 31.736]], "sites_fractional": [["Si", 0.0181, 0.9892, 0.4348], ["Ge", 0.1952, 0.2217, 0.4466], ["Si", 0.0122, 0.5038, 0.4457], ["Ge", 0.2226, 0.7103, 0.432], ["Si", 0.4946, 0.0171, 0.4394], ["Ge", 0.7629, 0.2685, 0.4196], ["Si", 0.5269, 0.5001, 0.434], ["Ge", 0.7031, 0.7261, 0.4501], ["Si", 0.1021, 0.3631, 0.3973], ["Ge", 0.3628, 0.135, 0.398], ["Si", 0.1301, 0.8711, 0.3903], ["Ge", 0.3801, 0.6106, 0.393], ["Si", 0.6263, 0.3878, 0.3826], ["Ge", 0.8864, 0.1099, 0.3917], ["Si", 0.6093, 0.871, 0.399], ["Ge", 0.8769, 0.6358, 0.4049], ["Si", 0.9979, 0.2455, 0.3483], ["Ge", 0.2527, 0.0016, 0.3495], ["Si", 0.9978, 0.7489, 0.3515], ["Ge", 0.2397, 0.4886, 0.3517], ["Si", 0.4958, 0.2488, 0.3496], ["Ge", 0.7381, 0.9918, 0.3517], ["Si", 0.4977, 0.7475, 0.3508], ["Ge", 0.7657, 0.5151, 0.3491], ["Si", 0.1223, 0.125, 0.3062], ["Ge", 0.3778, 0.375, 0.3062], ["Si", 0.1223, 0.625, 0.3062], ["Ge", 0.3778, 0.875, 0.3062], ["Si", 0.6223, 0.125, 0.3062], ["Ge", 0.8778, 0.375, 0.3062], ["Si", 0.6223, 0.625, 0.3062], ["Ge", 0.8778, 0.875, 0.3062], ["Si", 0.0027, 0.0, 0.2625], ["Ge", 0.2472, 0.25, 0.2625], ["Si", 0.0027, 0.5, 0.2625], ["Ge", 0.2472, 0.75, 0.2625], ["Si", 0.5027, 0.0, 0.2625], ["Ge", 0.7472, 0.25, 0.2625], ["Si", 0.5027, 0.5, 0.2625], ["Ge", 0.7472, 0.75, 0.2625], ["Si", 0.1223, 0.375, 0.2187], ["Ge", 0.3778, 0.125, 0.2187], ["Si", 0.1223, 0.875, 0.2187], ["Ge", 0.3778, 0.625, 0.2187], ["Si", 0.6223, 0.375, 0.2187], ["Ge", 0.8778, 0.125, 0.2187], ["Si", 0.6223, 0.875, 0.2187], ["Ge", 0.8778, 0.625, 0.2187], ["Si", 0.0027, 0.25, 0.175], ["Ge", 0.2472, 0.0, 0.175], ["Si", 0.0027, 0.75, 0.175], ["Ge", 0.2472, 0.5, 0.175], ["Si", 0.5027, 0.25, 0.175], ["Ge", 0.7472, 0.0, 0.175], ["Si", 0.5027, 0.75, 0.175], ["Ge", 0.7472, 0.5, 0.175], ["Si", 0.1223, 0.125, 0.1312], ["Ge", 0.3778, 0.375, 0.1312], ["Si", 0.1223, 0.625, 0.1312], ["Ge", 0.3778, 0.875, 0.1312], ["Si", 0.6223, 0.125, 0.1312], ["Ge", 0.8778, 0.375, 0.1312], ["Si", 0.6223, 0.625, 0.1312], ["Ge", 0.8778, 0.875, 0.1312], ["Si", 0.9965, 0.0032, 0.0884], ["Ge", 0.2536, 0.2473, 0.0858], ["Si", 0.9909, 0.5107, 0.0878], ["Ge", 0.2436, 0.7548, 0.089], ["Si", 0.4991, 0.003, 0.0859], ["Ge", 0.7529, 0.2457, 0.0869], ["Si", 0.5062, 0.4981, 0.0875], ["Ge", 0.7534, 0.7478, 0.0857], ["Si", 0.118, 0.3844, 0.0502], ["Ge", 0.3867, 0.129, 0.0358], ["Si", 0.1254, 0.8886, 0.0479], ["Ge", 0.3986, 0.6451, 0.0456], ["Si", 0.628, 0.37, 0.0448], ["Ge", 0.8831, 0.1255, 0.0393], ["Si", 0.6295, 0.8814, 0.0455], ["Ge", 0.8775, 0.6275, 0.0345], ["Si", 0.0283, 0.2512, 0.0032], ["Ge", 0.2254, 0.0265, 0.9967], ["Si", 0.0334, 0.7514, 0.0018], ["Ge", 0.2278, 0.5439, 0.0185], ["Si", 0.5301, 0.2499, 0.9933], ["Ge", 0.725, 0.0191, 0.9955], ["Si", 0.5358, 0.7507, 0.9982], ["Ge", 0.721, 0.5011, 0.9927], ["N", 0.7409, 0.2896, 0.8239], ["N", 0.0506, 0.4653, 0.7319], ["Si", 0.52, 0.2121, 0.6307], ["Si", 0.9879, 0.834, 0.8389], ["N", 0.5208, 0.9819, 0.7264], ["Si", 0.7513, 0.494, 0.5811], ["N", 0.3525, 0.1636, 0.739], ["Si", 0.2141, 0.6625, 0.935], ["N", 0.2542, 0.6861, 0.8425], ["N", 0.7491, 0.8133, 0.5787], ["N", 0.989, 0.7466, 0.5388], ["N", 0.3394, 0.9701, 0.602], ["Si", 0.6393, 0.8353, 0.5401], ["Si", 0.4808, 0.5332, 0.9484], ["N", 0.8314, 0.588, 0.711], ["N", 0.5226, 0.0981, 0.8139], ["N", 0.931, 0.2146, 0.5279], ["Si", 0.8724, 0.5881, 0.8845], ["Si", 0.4862, 0.4083, 0.6677], ["Si", 0.1175, 0.9262, 0.9399], ["N", 0.3719, 0.6462, 0.9345], ["Si", 0.5101, 0.963, 0.8437], ["Si", 0.1331, 0.8994, 0.779], ["Si", 0.8763, 0.7286, 0.5813], ["N", 0.5923, 0.7487, 0.8953], ["N", 0.2332, 0.8987, 0.5345], ["N", 0.8635, 0.5864, 0.5633], ["Si", 0.6085, 0.6132, 0.8701], ["N", 0.2654, 0.592, 0.7084], ["N", 0.5982, 0.5937, 0.4717], ["N", 0.473, 0.3656, 0.4547], ["Si", 0.5532, 0.6452, 0.6179], ["N", 0.9814, 0.6842, 0.8563], ["Si", 0.0271, 0.445, 0.7884], ["N", 0.9963, 0.3028, 0.8017], ["Si", 0.1167, 0.619, 0.8547], ["N", 0.1482, 0.1251, 0.5531], ["Si", 0.8754, 0.2049, 0.8072], ["Si", 0.1746, 0.4482, 0.592], ["Si", 0.7698, 0.3308, 0.6543], ["Si", 0.007, 0.8466, 0.6559], ["N", 0.3285, 0.4367, 0.8603], ["N", 0.239, 0.3096, 0.4961], ["Si", 0.3591, 0.5742, 0.8321], ["N", 0.7086, 0.7245, 0.7823], ["N", 0.1226, 0.0375, 0.756], ["N", 0.945, 0.8718, 0.4546], ["N", 0.4776, 0.4507, 0.7191], ["N", 0.1218, 0.2194, 0.7185], ["N", 0.8059, 0.4736, 0.6332], ["Si", 0.0957, 0.2015, 0.9321], ["N", 0.1882, 0.302, 0.6905], ["Si", 0.4305, 0.857, 0.7527], ["N", 0.0599, 0.0565, 0.9171], ["Si", 0.85, 0.3404, 0.5093], ["N", 0.7564, 0.907, 0.9513], ["N", 0.3923, 0.8861, 0.8757], ["N", 0.2846, 0.7259, 0.4851], ["N", 0.9103, 0.7311, 0.6351], ["N", 0.7949, 0.3621, 0.5587], ["N", 0.902, 0.4351, 0.8884], ["N", 0.584, 0.243, 0.8874], ["Si", 0.3052, 0.6191, 0.6548], ["N", 0.5052, 0.3205, 0.5289], ["N", 0.9969, 0.8485, 0.9617], ["N", 0.2294, 0.242, 0.8082], ["N", 0.0614, 0.3459, 0.5792], ["Si", 0.8745, 0.8231, 0.9281], ["Si", 0.2531, 0.8309, 0.8631], ["Si", 0.3415, 0.3602, 0.8127], ["Si", 0.6618, 0.1268, 0.9118], ["N", 0.4913, 0.3337, 0.8064], ["N", 0.4427, 0.5541, 0.641], ["N", 0.6637, 0.4795, 0.7726], ["N", 0.3792, 0.5282, 0.5144], ["Si", 0.9157, 0.2759, 0.5804], ["Si", 0.5224, 0.6037, 0.5219], ["N", 0.085, 0.0999, 0.4668], ["N", 0.5815, 0.6041, 0.9831], ["N", 0.6137, 0.3327, 0.646], ["Si", 0.6306, 0.8761, 0.9229], ["N", 0.852, 0.2109, 0.6261], ["N", 0.4983, 0.7563, 0.5295], ["N", 0.9037, 0.9043, 0.8797], ["N", 0.7445, 0.8159, 0.4993], ["Si", 0.6193, 0.0147, 0.6835], ["Si", 0.393, 0.5673, 0.741], ["N", 0.5037, 0.8505, 0.9577], ["N", 0.9768, 0.9623, 0.5352], ["N", 0.5987, 0.2335, 0.7435], ["N", 0.2949, 0.7758, 0.6607], ["Si", 0.3638, 0.8308, 0.5094], ["N", 0.7306, 0.3792, 0.9476], ["Si", 0.5877, 0.2361, 0.8322], ["Si", 0.1773, 0.2747, 0.5473], ["Si", 0.3003, 0.1913, 0.6863], ["Si", 0.8148, 0.6131, 0.6591], ["Si", 0.5945, 0.3665, 0.9193], ["N", 0.8172, 0.3348, 0.7067], ["N", 0.0014, 0.8201, 0.7851], ["Si", 0.5608, 0.7217, 0.7919], ["N", 0.1558, 0.1798, 0.9827], ["N", 0.745, 0.5607, 0.8521], ["N", 0.6102, 0.9935, 0.8875], ["Si", 0.8957, 0.4542, 0.7263], ["N", 0.6072, 0.5685, 0.5704], ["N", 0.7255, 0.1266, 0.6885], ["N", 0.9465, 0.4651, 0.4941], ["Si", 0.1645, 0.4575, 0.6945], ["N", 0.5377, 0.0612, 0.6391], ["Si", 0.4257, 0.2561, 0.569], ["Si", 0.3827, 0.3801, 0.4999], ["N", 0.2701, 0.8411, 0.7518], ["N", 0.5643, 0.1236, 0.4746], ["N", 0.1399, 0.5805, 0.4609], ["Si", 0.0917, 0.0651, 0.702], ["Si", 0.9272, 0.0585, 0.8869], ["N", 0.1928, 0.8077, 0.9141], ["Si", 0.029, 0.0989, 0.5187], ["N", 0.1116, 0.4854, 0.8297], ["N", 0.7324, 0.3122, 0.475], ["Si", 0.2102, 0.1654, 0.7614], ["N", 0.735, 0.9347, 0.6571], ["N", 0.5557, 0.5047, 0.9027], ["Si", 0.2423, 0.9168, 0.6388], ["Si", 0.091, 0.8677, 0.5569], ["N", 0.4272, 0.9467, 0.4818], ["Si", 0.4434, 0.7789, 0.9136], ["Si", 0.4953, 0.0488, 0.5161], ["Si", 0.4917, 0.9521, 0.6031], ["Si", 0.5791, 0.2774, 0.4835], ["Si", 0.4973, 0.1182, 0.7568], ["N", 0.1885, 0.5145, 0.6412], ["N", 0.8773, 0.4947, 0.7822], ["N", 0.501, 0.8639, 0.8016], ["N", 0.9703, 0.0037, 0.6715], ["N", 0.3843, 0.1253, 0.5413], ["Si", 0.6901, 0.8167, 0.6292], ["N", 0.9727, 0.1264, 0.8421], ["N", 0.1067, 0.8749, 0.6117], ["N", 0.4061, 0.2734, 0.6602], ["Si", 0.8354, 0.0675, 0.6574], ["N", 0.1443, 0.9022, 0.8351], ["N", 0.6793, 0.6723, 0.648], ["N", 0.6202, 0.1357, 0.967], ["Si", 0.5582, 0.3771, 0.7588], ["N", 0.3343, 0.5003, 0.7846], ["N", 0.1514, 0.6561, 0.9851], ["N", 0.9794, 0.2886, 0.9539], ["N", 0.5705, 0.9725, 0.5544], ["N", 0.4687, 0.7027, 0.7465], ["Si", 0.1829, 0.4261, 0.8769], ["N", 0.1378, 0.2805, 0.8869], ["N", 0.2906, 0.3422, 0.5762], ["N", 0.8394, 0.6773, 0.9255], ["Si", 0.9009, 0.8563, 0.5036], ["Si", 0.0891, 0.2304, 0.8366], ["N", 0.2234, 0.0491, 0.6706], ["N", 0.5044, 0.6252, 0.8306], ["Si", 0.8582, 0.3232, 0.9221], ["Si", 0.2371, 0.5917, 0.5056], ["N", 0.0784, 0.804, 0.6988], ["N", 0.4838, 0.3698, 0.9594], ["N", 0.5352, 0.8087, 0.6178], ["Si", 0.2718, 0.0331, 0.5584], ["N", 0.8305, 0.129, 0.7662], ["Si", 0.7513, 0.2063, 0.7325], ["Si", 0.7569, 0.4426, 0.8153], ["N", 0.1464, 0.555, 0.5493], ["Si", 0.7576, 0.6032, 0.759], ["Si", 0.2159, 0.7614, 0.7089], ["N", 0.816, 0.1599, 0.9075], ["Si", 0.9921, 0.5727, 0.5342], ["N", 0.1483, 0.5534, 0.9048]]}, "definitions": "The barrier for holes is the channel's valence edge less the insulator's, and that for electrons is the insulator's conduction edge less the channel's. By our own rule, the glass's valence edge passes over one filled level for every 20 anions, which in oxides usually puts it 0.2 to 0.7 eV under the highest, and with nitrogen can put it further. Its conduction edge passes over up to as many empty levels that are spread over fewer than ten atoms.", "notes_on_the_results": {"why_null": "Most of this design's stacks have no gap, so charge can cross their interfaces and pin the line-up. The mean barriers are left null, as are those of each stack with no gap."}, "run_times": ["r²SCAN and HSE06 on the channel's crystal in our DFT code (8 atoms): 40 s on 16 vCPUs (AMD EPYC).", "melt, quench and vibrations of the glass with PET-MAD, 6 runs (133 atoms): 1,193 to 2,616 s each on 4 vCPUs (AMD EPYC, Intel Xeon).", "r²SCAN relaxation of the glass in our DFT code, 4 runs (133 atoms): 79 to 290 s each on 16 vCPUs (AMD EPYC, Intel Xeon).", "levels of the glass in our DFT code, once with HSE06 and twice with dielectric-dependent PBE0, 4 runs (133 atoms): 159 to 554 s each on 16 vCPUs (AMD EPYC).", "r²SCAN relaxation of the glass in our DFT code, with no result, 2 runs: 426 to 489 s each on 16 vCPUs (AMD EPYC, Intel Xeon).", "melt and quench of the insulator on the channel with PET-MAD, 10 runs (262 atoms): 524 to 1,491 s each on 16 vCPUs (AMD EPYC, Intel Xeon).", "r²SCAN relaxation of the stack in our DFT code, 10 runs (262 atoms): 174 to 521 s each on 16 vCPUs (Intel Xeon)."]}